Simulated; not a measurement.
{"formula": "Ba2SrCaO4", "space_group": "P2/m", "property": "elastic stiffness", "method": {"name": "r²SCAN, from the stresses under strains of about 1% with the atoms relaxed, at 0 K", "program": "dft", "known_error": "In our tests of r²SCAN on semiconductors and insulators without moments, the bulk modulus was typically 6% from the measured one (167 crystals), and the shear modulus 4%, mostly too high (57)."}, "notes": ["The constants are the independent ones, in Voigt's notation, with x along a and y in the plane of a and b.", "The first three moduli are a polycrystal's, as Hill's means of Reuss's and Voigt's bounds, and they give the sound speeds and the Debye temperature. The hydrostatic bulk modulus is a single crystal's, in the limit of zero pressure. The minimum conductivity is Cahill's estimate of what vibrations alone would carry in the same solid fully disordered, at high temperature, and isn't the crystal's.", "An elastically stable crystal can still have unstable vibrations.", "The remaining notes are on the crystal's structure and ground state.", "The gap in r²SCAN is typically 20 to 30% too narrow, by our tests."], "structure": {"cell": {"a": 6.422, "b": 3.712, "c": 6.491, "beta": 109.21}, "sites": [["Ba", "1a", 0, 0, 0], ["Ba", "1e", 0.5, 0.5, 0], ["Sr", "1f", 0, 0.5, 0.5], ["Ca", "1g", 0.5, 0, 0.5], ["O", "2m", 0.2499, 0, 0.7283], ["O", "2n", 0.2635, 0.5, 0.2737]], "relaxed_in": "r²SCAN", "starting_structure": "a calculated one from the Alexandria database"}, "values": {"bulk_modulus_GPa": 86.1, "shear_modulus_GPa": 47.1, "young_modulus_GPa": 120, "poisson_ratio": 0.27, "elastically_stable": true, "elastic_constants_GPa": {"C11": 144, "C12": 55.1, "C13": 55.2, "C22": 141, "C23": 56.3, "C33": 157, "C44": 49.9, "C55": 50.8, "C66": 43.8, "C15": -3.7, "C25": 3.2, "C35": -0.2, "C46": 2.2}, "density_g_per_cm3": 5.3, "hydrostatic_bulk_modulus_GPa": 86.0, "bulk_modulus_bounds_GPa": [86.0, 86.2], "shear_modulus_bounds_GPa": [46.9, 47.3], "universal_anisotropy_index": 0.04, "bulk_over_shear_modulus": 1.83, "young_moduli_along_x_y_z_GPa": [114, 111, 126], "linear_compressibilities_along_x_y_z_per_TPa": [4.05, 4.12, 3.46], "longitudinal_sound_speed_km_per_s": 5.3, "transverse_sound_speed_km_per_s": 2.98, "mean_sound_speed_km_per_s": 3.32, "debye_temperature_K": 375, "minimum_lattice_thermal_conductivity_W_per_m_K": 0.9}, "ground_state": {"method": "r²SCAN", "program": "dft", "energy_above_hull_meV_per_atom": 72, "magnetic_order": "none"}, "run_times": {"this_property": ["r²SCAN relaxation in a fixed cell for the elastic constants, 4 runs (8 atoms, 120 k-points, 3 steps): 12 to 15 s each on 4 vCPUs (AMD EPYC), summing to 55 s.", "r²SCAN relaxation in a fixed cell for the elastic constants, 4 runs (8 atoms, 120 k-points, 3 steps): 7 to 14 s each on 16 vCPUs, summing to 37 s.", "Together these used 14 vCPU-minutes."]}}